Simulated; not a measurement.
{"formula": "VZnAl2", "space_group": "I-4m2", "property": "orbital make-up of the electronic states", "method": {"name": "r²SCAN, with Löwdin's projections of the states", "program": "our DFT code", "known_error": "In our tests on 61 crystals, our DFT code and VASP agreed within 0.05 eV on a centre and 1 point on a share nine times in ten, but another choice of orbitals often changes a share by 10 to 60% of itself, and typically moves a centre by 0.1 eV, or by 0.3 for an early metal's d and 0.7 for a metal's p."}, "notes": ["Our DFT code projects the states on free atoms' orbitals, made orthogonal by Löwdin's method, and our own script averages over energy, so counts and shares are approximate.", "A shell's centre is the mean energy of the middle 80% of its filled states, over all its element's atoms, and its marks are the means around their 10% and 90% points. Its count includes its share of the bonds, so a formally empty shell has one too.", "In our tests against measurement (in arXiv:1505.05245 and arXiv:2007.11150), r²SCAN put the d states of Zn and Cd 1.6 to 3.2 eV too high.", "Energies are from the Fermi level, and states are counted down to −17 eV. A shell may have gaps between its marks, so its centre is a mean and needn't be a level. Weight in a distant band can pull a mark far out, and the centre too.", "Densities of states are of both spins, and are converged to about 5%, except beside narrow peaks and in dips. Those at the Fermi level are averaged over about 0.1 eV, so beside a steep edge they take in its tail.", "The rest of the states lies in shells that aren't named, such as most elements' outer s, or in no orbital, as between the atoms. Most metals' empty p shells aren't projected on, so their neighbours' counts and shares take in part of that weight.", "The remaining notes are on the crystal's structure and ground state.", "r²SCAN can give a metal moments that are too large, or that the real one lacks, and can choose the wrong order."], "structure": {"cell": {"a": 3.706, "c": 8.343}, "sites": [["V", "2a", 0, 0, 0], ["Zn", "2c", 0, 0.5, 0.25], ["Al", "2b", 0, 0, 0.5], ["Al", "2d", 0, 0.5, 0.75]], "relaxed_in": "r²SCAN", "starting_structure": "a calculated one from the Alexandria database"}, "values": {"filled_shells": {"V 3d": {"electrons_per_atom": 4.2, "centre_eV": -1.4, "lower_mark_eV": -4.0, "upper_mark_eV": -0.4}, "Zn 3d": {"electrons_per_atom": 9.9, "centre_eV": -7.54, "lower_mark_eV": -7.8, "upper_mark_eV": -7.2}, "Al 3p": {"electrons_per_atom": 2.6, "centre_eV": -3.73, "lower_mark_eV": -8.0, "upper_mark_eV": -0.9}}, "states_at_the_fermi_level_per_eV_per_atom": 0.33, "mean_states_per_eV_per_atom_in_ranges_from_the_fermi_level": {"−1.5 to 0 eV": 0.69, "−0.3 to 0 eV": 0.37, "0 to 0.3 eV": 0.32, "0 to 1.5 eV": 0.44}, "shares_at_the_fermi_level_percent": {"V 3d": 66, "Al 3p": 21, "Zn 3d": 1, "the rest": 12}, "states_at_the_fermi_level_per_eV_per_atom_of_its_element": {"V 3d": 0.87, "Zn 3d": 0.015, "Al 3p": 0.14}}, "ground_state": {"method": "r²SCAN", "program": "our DFT code", "energy_above_hull_meV_per_atom": 51, "magnetic_order": "ferromagnetic"}, "notes_on_the_results": {"notes": ["Within 1.5 eV of the Fermi level the density of states, per eV and atom and averaged over about 0.1 eV, is highest (0.96) at −0.75 eV. It stays above half of that from −2.18 to −0.28 eV, which reaches beyond those 1.5 eV. Within 1.5 eV of the Fermi level it is lowest (0.26) at +0.35 eV."]}, "run_times": {"this_property": ["Our DFT code, r²SCAN single point with density of states (4 atoms, 11×11×11 k-mesh, 19×19×19 k-mesh for the density of states, spin-polarised): 15 s on 16 vCPUs (AMD EPYC)."]}}